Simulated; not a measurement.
{"formula": "UPtGa5", "space_group": "P4/mmm", "property": "magnetic ground state among collinear orders", "method": {"name": "r²SCAN", "program": "dft", "known_error": "On compounds of Ce, Yb and the actinides in our tests, it told rightly whether a magnet has a net moment or is an antiferromagnet in 29 of 41, and gave moments to 30 of 43 that have no magnetic order."}, "notes": ["The moments are spins alone, and a site's is that within a sphere whose radius is about 0.4 of its atom's shortest bond.", "The values with spin–orbit coupling rest on a further run, with no atom moved and the spins started along c. All the others leave it out.", "A partly filled 5f shell has several states in r²SCAN, and a calculation can end in one that is up to 0.1 eV per atom above the lowest, with another gap and another ranking of the magnetic orders. In our tests, r²SCAN's volumes for metals with moments on uranium ran from 4% too small to 7% too large.", "The moments on uranium are the spins alone, without the orbital moment, which opposes the spin and is usually as large or larger. The real moments on uranium, and their order, may be quite different, and in many such metals they vanish.", "The fillings of the 5f orbitals in these states weren't compared, so some of the difference between them may not be a coupling of the spins.", "DFT can miss strong correlation in the 5f bands of uranium, so the real states at the Fermi level may be quite different.", "r²SCAN can give a metal moments that are too large, or that the real one lacks, and can choose the wrong order."], "caution": "Some of these results are doubtful; see the notes after them.", "values": {"magnetic_order": "antiferromagnetic", "kind_of_order_is_decided_in_this_method": true, "net_moment_μB_per_formula_unit": 0.0, "site_moments_μB": {"U": [2.18, -2.18]}, "with_spin_orbit": {"sizes_of_spin_moments_μB": {"U": 2.02}}, "without_it_on_the_same_k_points": {"sizes_of_spin_moments_μB": {"U": 2.2}}, "list_of_orders": [{"order": "the ground state's order (spins opposed in all of the U–U pairs at 4.34 Å and all at 6.86 Å)", "energy_meV_per_magnetic_atom": -80}, {"order": "spins opposed in half of the U–U pairs at 4.34 Å and all at 6.86 Å", "energy_meV_per_magnetic_atom": -75}, {"order": "spins opposed in all of the U–U pairs at 4.34 Å and none at 6.86 Å", "energy_meV_per_magnetic_atom": -55}, {"order": "spins opposed in none of the U–U pairs at 4.34 Å and all at 6.86 Å", "energy_meV_per_magnetic_atom": -20}, {"order": "parallel spins", "energy_meV_per_magnetic_atom": 0}]}, "structure": {"cell": {"a": 4.327, "c": 6.873}, "sites": [["U", "1a", 0, 0, 0], ["Pt", "1b", 0, 0, 0.5], ["Ga", "1c", 0.5, 0.5, 0], ["Ga", "4i", 0, 0.5, 0.297]], "relaxed_in": "r²SCAN", "starting_structure": "a calculated one from the Materials Project"}, "measured": ["The measured magnetic order is antiferromagnetic, with ferromagnetic coupling within the basal plane, by neutron diffraction, at low temperature (Kaneko et al., Physica B Condensed Matter, 2003).", "The measured ordered moment of its U atoms is 0.25 μB (quoted by Fujimori et al., arXiv:1110.6689, 2011). In U the orbital moment opposes the spin and is often the larger, so the measured moment can't be compared with a calculated spin, and any nearness of the two is chance.", "A real order can be non-collinear, or repeat over a longer distance than any of the few arrangements that are calculated.", "An ordered moment that is measured by neutrons includes the orbital part, and in an antiferromagnet is lowered by zero-point fluctuations of the spins, while a calculated one is the spin within a sphere."], "ground_state": {"method": "r²SCAN", "program": "dft", "energy_above_hull_meV_per_atom": 0}, "notes_on_the_results": {"notes": ["By their coarse meshes of k-points, the list's energies can be several meV off.", "Spins are opposed in all of the U–U pairs at 4.33 Å and in none at 6.12 Å. The spins form alternating (111) layers, 2.8 Å apart.", "This is the lowest state found from seven collinear starts. The list's distances and energies, per U, are from rougher runs with fewer k-points, on the structure relaxed from parallel spins. With the two compared states relaxed and with the full k-points, this state lies 88 meV per U below parallel spins. The list leaves out further states, from +53 up."]}}